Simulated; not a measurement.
{"formula": "Ca2NiCuSn4", "space_group": "Amm2", "property": "plasma frequency and Fermi velocity", "method": {"name": "r²SCAN", "program": "The DFT code and BoltzTraP2 26.3.1", "known_error": "In our tests on 28 metals, its plasma frequencies missed the measured ones by 13% in the median and were mostly too high, most of all in the magnets Fe and FeSn, at 1.7 and 2.6 times the measured."}, "notes": ["BoltzTraP2 interpolated the bands from 507 irreducible k-points. The sums over the Fermi surface are at 300 K, without spin–orbit coupling. The plasma frequency is Drude's, unscreened. All electrons are taken to have one mean free path λ, which isn't calculated. Correlations that make electrons heavier are left out."], "structure": {"cell": {"a": 4.422, "b": 4.426, "c": 19.127}, "sites": [["Ca", "2a", 0, 0, 0], ["Ca", "2b", 0.5, 0, 0.2218], ["Ni", "2a", 0, 0, 0.7902], ["Cu", "2b", 0.5, 0, 0.4398], ["Sn", "2a", 0, 0, 0.3609], ["Sn", "2a", 0, 0, 0.6607], ["Sn", "2b", 0.5, 0, 0.5711], ["Sn", "2b", 0.5, 0, 0.8591]], "relaxed_in": "r²SCAN", "starting_structure": "a calculated one from the Open Quantum Materials Database"}, "values": {"plasma_frequency_eV": 4.39, "rms_fermi_velocity_1e5_m_per_s": 7.01, "resistivity_times_mean_free_path_1e-16_ohm_m2": 18.5, "lowest_plasma_frequency_eV": 3.41, "highest_plasma_frequency_eV": 4.87, "resistivity_times_mean_free_path_along_best_axis_1e-16_ohm_m2": 14.6, "resistivity_times_mean_free_path_along_worst_axis_1e-16_ohm_m2": 31.0}, "ground_state": {"method": "r²SCAN", "program": "dft", "energy_above_hull_meV_per_atom": 16, "magnetic_order": "none"}, "notes_on_the_results": {"notes": ["The plasma frequency is 4.87 eV along a, 4.74 along b and 3.41 along c, with a root mean square of 4.39. On their own k-mesh, these sums have 0.35 states per eV and atom at the Fermi level.", "The resistivity times λ is 14.6 × 10⁻¹⁶ Ω m² along a, 16.2 along b and 31.0 along c, with a harmonic mean of 18.5."]}, "run_times": {"this_property": ["r²SCAN single point with band energies (8 atoms, 280 k-points, bands at 85 k-points): 26 s on 4 vCPUs (AMD EPYC).", "r²SCAN single point with band energies, 4 runs (8 atoms, 280 k-points): from 21 s (bands at 507 k-points) to 33 s (bands at 320 k-points) on 16 vCPUs (AMD EPYC), summing to 1.8 min.", "BoltzTraP2, band interpolation and Boltzmann transport, 3 runs (8 atoms, 5 bands): from 4 s (85 irreducible k-points) to 7 s (216 irreducible k-points) on 4 vCPUs (AMD EPYC), summing to 17 s.", "Together these used 31 vCPU-minutes."]}}